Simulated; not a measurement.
{"formula": "Ba4In2Te2Se5", "space_group": "P4/mbm", "property": "large polarons", "method": {"name": "r²SCAN+rVV10, by Fröhlich's model and Feynman's solution of it, from the band masses, the Born charges and the vibrations at Γ, with the response to a field in r²SCAN", "program": "dft", "known_error": "In our tests on six simple semiconductors and halides, the electrons' coupling lay within 20% of the value that follows from measurements in five (listed by Devreese, arXiv:cond-mat/0004497) and was half of it in CuCl (whose measured phonon we took from memory), and holes, edges of d or f bands and compounds of Pb, Bi or Po weren't tested."}, "notes": ["Spin–orbit coupling is left out. Where an edge is made of the levels of In or Te or Se, other than s levels, it can change that carrier's mass severalfold, and the other values change with the mass.", "Masses are in electron masses, at the polar phonons' energy from each band edge, and α is the Fröhlich coupling. The model leaves out short-range forces, which can trap a carrier whatever its α.", "Here k is in the reciprocal vectors of the cell that is given.", "The remaining notes are on the crystal's structure and ground state.", "The gap in r²SCAN+rVV10 is typically 20 to 30% too narrow, by our tests.", "With spin–orbit coupling a gap in r²SCAN+rVV10 is usually too narrow, so it needn't be nearer the real one than the gap without."], "caution": "The crystal's structure or ground state is in some doubt; see the notes after the results.", "structure": {"cell": {"a": 8.605, "c": 11.338}, "sites": [["Ba", "4e", 0, 0, 0.2867], ["Ba", "4g", 0.155, 0.655, 0], ["In", "4f", 0, 0.5, 0.345], ["Te", "4h", 0.1815, 0.6815, 0.5], ["Se", "2a", 0, 0, 0], ["Se", "8k", 0.3408, 0.8408, 0.1977]], "relaxed_in": "r²SCAN+rVV10", "starting_structure": "a calculated one from the Materials Project"}, "values": {"electron_frohlich_coupling": null, "electron_polaron_binding_meV": null, "electron_polaron_mass_m_e": null, "hole_frohlich_coupling": 2.47, "hole_polaron_binding_meV": 49, "hole_polaron_mass_m_e": null, "mean_longitudinal_polar_phonon_meV": 19}, "ground_state": {"method": "r²SCAN+rVV10", "program": "dft", "energy_above_hull_meV_per_atom": 0, "magnetic_order": "none"}, "notes_on_the_results": {"notes": ["ε∞ is 6.29 and ε₀ is 13.5, and 1/ε∞ − 1/ε₀, as a mean over directions, is 0.0851. The longitudinal polar modes that screen most lie between 13 and 29 meV.", "Electrons, at a point near k = (0.25, 0.25, 0.5): the conductivity mass is 2.5, and α uses ⟨√m⟩² = 2.0. Summed over the polar modes, α is 3.30, and with a mean phonon of 19 meV the length √(ħ/2mω) is 10.0 Å. The polaron is bound by 65.8 meV, and its mass is 6.5. With the band's anisotropy, the coupling adds to the polaron's mass, to first order, as α = 4.49 would in a round band. By direction and band, the masses run from about 0.58 to 5.0 or more, so one mass stands for them only roughly. The conductivity mass and the polaron's mass are unsure, since they depend on how the band is interpolated and averaged between the calculated directions. The band is no ellipsoid, and by a rough estimate its warping could change the polaron's mass by a tenth to a fifth. None of these numbers for the electrons counts as a value, since in r²SCAN+rVV10 another valley, or a flat stretch of the band, lies within 0.05 eV of their edge, and the model leaves that out.", "Holes, at a point near k = (0.17, 0.17, 0): the conductivity mass is 0.94, and α uses ⟨√m⟩² = 1.2. Summed over the polar modes, α is 2.47, and with a mean phonon of 19 meV the length √(ħ/2mω) is 13.0 Å. The polaron is bound by 49.1 meV, and its mass is 1.9. With the band's anisotropy, the coupling adds to the polaron's mass, to first order, as α = 3.58 would in a round band. By direction and band, the masses run from about 0.33 to 8.7 or more, so one mass stands for them only roughly. The band is no ellipsoid, and by a rough estimate its warping could change the polaron's mass by over a fifth. So the polaron's mass counts as no value. At 0.44 Å⁻¹ from this edge the band is still within 0.04 eV of it, so these carriers' values are rough.", "Each band within 0.12 eV of an edge is calculated out to 0.4 Å⁻¹ from it, and interpolated smoothly between the calculated directions. The conductivity mass is from the carriers' mean squared speed in those bands, by Boltzmann's weights. Their kT is set to two fifths of the phonons' energy, so that a parabolic band's current would be carried at that energy.", "For the coupling and the range of masses, a band is taken as a parabola in each direction, which understates α and the polaron's mass where it flattens further out. Where it doesn't reach the phonons' energy, the parabola is fitted where it comes nearest to that, and is rough. In the coupling, a split-off band counts by its Boltzmann factor at 300 K, or is left out if it's over 0.04 eV away and flat in some direction. A polaron's mass is the conductivity mass times the factor that Feynman's whole solution gives for the ellipsoid that best fits its band.", "The remaining notes are on the crystal's structure and ground state.", "The ground state's band edges weren't searched for again with spin–orbit coupling, so its gap with that may be too wide."]}, "run_times": {"this_property": ["r²SCAN+rVV10 finite-difference Γ-point phonons with their ground state (26 atoms, 36 k-points): 14 s on one H100 GPU.", "r²SCAN DFPT permittivity and Born charges with their ground state (26 atoms, 36 k-points, further k-points of its own for the field's response): 73 s on 16 vCPUs (Intel Xeon).", "r²SCAN+rVV10 single point with band energies, 2 runs (26 atoms, 18 k-points, bands at 91 k-points): 37 to 41 s each on 16 vCPUs (AMD EPYC).", "r²SCAN+rVV10 single point with band energies, 3 runs (26 atoms, 18 k-points): from 23 s (bands at 1 k-point) to 25 s (bands at 5 k-points) on 4 vCPUs (Intel Xeon 6975P-C), summing to 72 s.", "r²SCAN+rVV10 single point with band energies (26 atoms, 18 k-points, bands at 169 k-points): 2.4 min on 16 vCPUs (Intel Xeon).", "Together these used 84 vCPU-minutes and 14 s of an H100."]}}